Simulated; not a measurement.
{"pair": "Ti–Pt", "atomic_numbers": [22, 78], "series": ["Short-range repulsion between Ti and another atom", "Short-range repulsion between Pt and another atom"], "about": "The energy of two neutral atoms as they're pushed together, over that of the separate atoms in the same method. It sets how an ion scatters and slows in plasma etching, sputtering and implantation. Each value is that of the lowest electronic state found with the nuclei at rest. A real collision can be too fast to stay in that state, and can eject electrons, and in a solid the neighbours change the last few eV.", "method": "All-electron calculations in PySCF, spin-unrestricted, with scalar relativity (spin-free X2C), Gaussian nuclei, density fitting and no spin–orbit coupling. The basis is Dyall's uncontracted all-electron triple-zeta one, to which we added even-tempered diffuse functions, and d and f functions in its gaps. It has no counterpoise correction. Of the functionals, r²SCAN is the main one, and only ωB97M-V has a term for dispersion.", "search": "At each distance r²SCAN searched the spins and the numbers of filled σ, π, δ and φ orbitals, in the like double-zeta basis, with real orbitals and the symmetry C2v. It moved one electron at a time, tried the neighbouring distances' configurations and orbitals, and tried opposite spins on the two atoms. The other methods ranked up to twelve of its configurations within 2 eV of its lowest, in that basis. Its own lowest few and each of theirs were then run in the triple-zeta basis, where each method gives its lowest. They all start from r²SCAN's orbitals, so they can miss a state that it puts higher or lacks, as where Hartree–Fock would part the two spins further, or slide into another of the same symmetry. No solution's stability was tested, so one may be a saddle point, and too high. For each free atom, up to eight within 2 eV were run in every method. A d-block atom was also run from every high-spin filling of its s and d orbitals, and of their hybrids. Under about 100 eV, Hartree–Fock then made a like search of its own for the pair, and gives the lower of its two results. MP2 and CCSD(T) weren't run on that search's states.", "correlated_methods": "CCSD(T) is unrestricted MP2 in the triple-zeta basis, plus the difference between CCSD(T) and MP2 in the double-zeta one, without its highest empty orbitals. For the pair it's the lowest over the configurations that are lowest in r²SCAN, ωB97M-V or MP2. A run with an amplitude over 0.6 has broken down, and isn't counted, for the pair or for an atom. CCSD(T) also needs the same Hartree–Fock determinant in both bases. So under 100 eV it isn't given where a jump in the difference between their MP2 correlation energies suggests otherwise, as at about 0.2% of points. MP2 and CCSD(T) correlate the outer 44 of the 100 electrons, and are given only at distances where a gap still lies between those and the rest. In MP2 tests of four heavy pairs that freeze shallow shells, that raised the repulsion by up to 4% at 20 to 110 eV, and by up to 16% at a few eV.", "formulas": "ZBL, Kr–C and Molière aren't calculations of this pair. They're the general screened Coulomb formulas that simulators of sputtering and implantation use, with the last two on Firsov's screening length, as in SDTrimSP's manual (Mutzke et al., report IPP 2019-02).", "numerical_checks": "A sample of 89 pairs was searched again, about twice as widely. Atoms with open d shells are the hardest to search, and there is one such atom in 39 of those pairs, and two in 14. Of the sample's 1845 distances, the second search was over 0.05 eV lower at 5 (at worst by 0.08 eV, for Mg–La at 2.2 Å, or 4% of its energy of 2.11 eV), and the first at 4 (at worst by 0.12 eV, for Br–Zr at 2 Å, or 7.1% of its energy of -1.67 eV). At 24 test geometries of 12 pairs, a much finer grid, exact integrals on the same density, and dropping fewer nearly dependent functions each moved r²SCAN's repulsion by at most 0.004 eV, and at most 0.7%.", "lab_check": "This sort of pair hasn't been checked against measurements, which we have only for pairs of noble gases. Pairs of noble gases missed our check against 26 curves of 14 pairs, which were fitted to the scattering of fast beams between 1954 and 1974, and mostly come from one review (Leonas, Sov. Phys. Usp. 15, 266 (1973)). At the middles of those curves, from 0.4 to 78 eV, r²SCAN's closest approach is off by a mean 5.4% (the mark was 5%, the signed mean is +3.7% and the worst 13%), CCSD(T)'s by 5.4% and the ZBL formula's by 9.7%. In its changes between pairs, of a mean 0.61 Å, r²SCAN is off by 21% (the mark was a third), with the right sign in 219 of the 222 over 0.1 Å.", "doubts": ["CCSD(T) puts the free Ti atom's configuration that is lowest in r²SCAN 0.9 eV over another. So the two methods' curves end in unlike atoms, and r²SCAN's last few eV are less sure, as are the formulas' errors against them.", "All the methods lack spin–orbit coupling, which is strong in Pt. In rough tests of six pairs with W, Pt, Pb or Bi (smeared r²SCAN without spin, in the double-zeta basis), it raised the repulsion by 8 to 48% at 2 to 5 eV, and moved it by up to 5% near 35 eV, and by at most 0.6% over 200 eV. So the last few eV are probably too low, and the free atom's spin needn't be the real one's.", "Some of these results are doubtful; see the notes after them."], "free_atoms_in_r²SCAN": {"Ti": {"spin": 4, "highest_filled_level_eV": -2.77, "spin_in_other_methods": {"PBE0": 2, "ωB97M-V": 2, "Hartree–Fock": 2, "MP2": 2, "CCSD(T)": 2}}, "Pt": {"spin": 2, "highest_filled_level_eV": -5.54}}, "energies_eV": [{"distance_Å": 0.3, "r²SCAN": 9616.6, "LDA": 9596.2, "PBE0": 9612.1, "ωB97M-V": 9616.9, "Hartree–Fock": 9624.1, "ZBL": 10392.3, "Kr–C": 9608.9, "Molière": 10267.3}, {"distance_Å": 0.35, "r²SCAN": 6432.5, "LDA": 6414.0, "PBE0": 6428.6, "ωB97M-V": 6432.4, "Hartree–Fock": 6441.5, "MP2": 6434.5, "CCSD(T)": 6436.1, "ZBL": 6955.1, "Kr–C": 6402.2, "Molière": 7164.5}, {"distance_Å": 0.4, "r²SCAN": 4401.9, "LDA": 4386.7, "PBE0": 4399.4, "ωB97M-V": 4402.3, "Hartree–Fock": 4410.9, "MP2": 4400.0, "CCSD(T)": 4403.1, "ZBL": 4818.2, "Kr–C": 4405.8, "Molière": 5153.8}, {"distance_Å": 0.45, "r²SCAN": 3090.8, "LDA": 3078.1, "PBE0": 3089.1, "ωB97M-V": 3091.5, "Hartree–Fock": 3097.7, "MP2": 3087.5, "CCSD(T)": 3090.9, "ZBL": 3431.2, "Kr–C": 3112.2, "Molière": 3788.4}, {"distance_Å": 0.5, "r²SCAN": 2230.3, "LDA": 2220.1, "PBE0": 2229.0, "ωB97M-V": 2231.4, "Hartree–Fock": 2236.4, "MP2": 2227.8, "CCSD(T)": 2230.6, "ZBL": 2498.9, "Kr–C": 2246.6, "Molière": 2829.2}, {"distance_Å": 0.6, "r²SCAN": 1233.5, "LDA": 1225.4, "PBE0": 1232.9, "ωB97M-V": 1235.2, "Hartree–Fock": 1240.2, "MP2": 1231.4, "CCSD(T)": 1234.5, "ZBL": 1396.6, "Kr–C": 1233.0, "Molière": 1632.0}, {"distance_Å": 0.7, "r²SCAN": 696.6, "LDA": 690.1, "PBE0": 696.0, "ωB97M-V": 697.6, "Hartree–Fock": 702.3, "MP2": 693.9, "CCSD(T)": 696.5, "ZBL": 822.7, "Kr–C": 713.6, "Molière": 971.1}, {"distance_Å": 0.8, "r²SCAN": 399.2, "LDA": 394.3, "PBE0": 399.0, "ωB97M-V": 400.2, "Hartree–Fock": 404.3, "MP2": 396.8, "CCSD(T)": 399.3, "ZBL": 503.9, "Kr–C": 429.2, "Molière": 590.5}, {"distance_Å": 0.9, "r²SCAN": 235.1, "LDA": 231.1, "PBE0": 235.1, "ωB97M-V": 236.2, "Hartree–Fock": 240.2, "MP2": 233.0, "CCSD(T)": 235.4, "ZBL": 318.2, "Kr–C": 265.6, "Molière": 364.9}, {"distance_Å": 1.0, "r²SCAN": 141.2, "LDA": 137.8, "PBE0": 141.4, "ωB97M-V": 142.3, "Hartree–Fock": 146.5, "MP2": 139.2, "CCSD(T)": 141.7, "ZBL": 206.2, "Kr–C": 167.9, "Molière": 228.3}, {"distance_Å": 1.1, "r²SCAN": 85.19, "LDA": 82.07, "PBE0": 85.47, "ωB97M-V": 86.37, "Hartree–Fock": 90.81, "MP2": 83.11, "CCSD(T)": 85.77, "ZBL": 136.5, "Kr–C": 107.8, "Molière": 144.3}, {"distance_Å": 1.2, "r²SCAN": 50.95, "LDA": 48.03, "PBE0": 51.35, "ωB97M-V": 52.2, "Hartree–Fock": 56.86, "MP2": 48.68, "CCSD(T)": 51.5, "ZBL": 92.22, "Kr–C": 70.03, "Molière": 91.97}, {"distance_Å": 1.3, "r²SCAN": 29.48, "LDA": 26.67, "PBE0": 29.87, "ωB97M-V": 30.78, "Hartree–Fock": 35.33, "MP2": 27.47, "CCSD(T)": 30.11, "ZBL": 63.41, "Kr–C": 45.95, "Molière": 59.03}, {"distance_Å": 1.4, "r²SCAN": 15.76, "LDA": 13.2, "PBE0": 16.26, "ωB97M-V": 17.14, "Hartree–Fock": 21.72, "MP2": 13.92, "CCSD(T)": 16.34, "ZBL": 44.32, "Kr–C": 30.37, "Molière": 38.11}, {"distance_Å": 1.5, "r²SCAN": 7.24, "LDA": 4.86, "PBE0": 7.832, "ωB97M-V": 8.72, "Hartree–Fock": 13.29, "MP2": 5.4, "CCSD(T)": 7.786, "ZBL": 31.44, "Kr–C": 20.2, "Molière": 24.73}, {"distance_Å": 1.6, "r²SCAN": 1.989, "LDA": -0.242, "PBE0": 2.644, "ωB97M-V": 3.537, "Hartree–Fock": 8.045, "MP2": 0.206, "CCSD(T)": 2.494, "ZBL": 22.61, "Kr–C": 13.51, "Molière": 16.12}, {"distance_Å": 1.8, "r²SCAN": -3.111, "LDA": -5.1, "PBE0": -2.398, "ωB97M-V": -1.498, "Hartree–Fock": 2.758, "MP2": -4.627, "CCSD(T)": -2.687, "ZBL": 12.11, "Kr–C": 6.113, "Molière": 6.926}, {"distance_Å": 2.0, "r²SCAN": -4.688, "LDA": -6.49, "PBE0": -3.961, "ωB97M-V": -3.079, "Hartree–Fock": 0.782, "MP2": -4.518, "CCSD(T)": -4.143, "ZBL": 6.751, "Kr–C": 2.803, "Molière": 3.013}], "closest_approach": {"about": "The turning point of a head-on collision with that energy in the centre-of-mass frame, by interpolating each method's energies.", "values": [{"energy_eV": 1, "distance_Å": {"r²SCAN": 1.626, "LDA": 1.57, "PBE0": 1.646, "ωB97M-V": 1.675, "Hartree–Fock": 1.963, "MP2": 1.58, "CCSD(T)": 1.64, "ZBL": 2.724, "Kr–C": 2.269, "Molière": 2.269}, "formulas'_errors_in_%_of_r²SCAN's_distance": {"ZBL": 67.5, "Kr–C": 39.5, "Molière": 39.5}, "of_the_methods_but_Hartree–Fock": {"spread_in_%_of_r²SCAN's_distance": 6.5, "against_ZBL": "all stop the atoms closer together"}}, {"energy_eV": 3, "distance_Å": {"r²SCAN": 1.576, "LDA": 1.531, "PBE0": 1.591, "ωB97M-V": 1.614, "Hartree–Fock": 1.785, "MP2": 1.54, "CCSD(T)": 1.588, "ZBL": 2.296, "Kr–C": 1.983, "Molière": 2.001}, "formulas'_errors_in_%_of_r²SCAN's_distance": {"ZBL": 45.7, "Kr–C": 25.8, "Molière": 27.0}, "of_the_methods_but_Hartree–Fock": {"spread_in_%_of_r²SCAN's_distance": 5.3, "against_ZBL": "all stop the atoms closer together"}}, {"energy_eV": 10, "distance_Å": {"r²SCAN": 1.462, "LDA": 1.433, "PBE0": 1.469, "ωB97M-V": 1.481, "Hartree–Fock": 1.557, "MP2": 1.44, "CCSD(T)": 1.469, "ZBL": 1.864, "Kr–C": 1.675, "Molière": 1.713}, "formulas'_errors_in_%_of_r²SCAN's_distance": {"ZBL": 27.5, "Kr–C": 14.6, "Molière": 17.1}, "of_the_methods_but_Hartree–Fock": {"spread_in_%_of_r²SCAN's_distance": 3.3, "against_ZBL": "all stop the atoms closer together"}}, {"energy_eV": 30, "distance_Å": {"r²SCAN": 1.297, "LDA": 1.281, "PBE0": 1.299, "ωB97M-V": 1.305, "Hartree–Fock": 1.334, "MP2": 1.285, "CCSD(T)": 1.301, "ZBL": 1.514, "Kr–C": 1.403, "Molière": 1.455}, "formulas'_errors_in_%_of_r²SCAN's_distance": {"ZBL": 16.7, "Kr–C": 8.2, "Molière": 12.2}, "of_the_methods_but_Hartree–Fock": {"spread_in_%_of_r²SCAN's_distance": 1.8, "against_ZBL": "all stop the atoms closer together"}}, {"energy_eV": 100, "distance_Å": {"r²SCAN": 1.068, "LDA": 1.062, "PBE0": 1.069, "ωB97M-V": 1.071, "Hartree–Fock": 1.08, "MP2": 1.064, "CCSD(T)": 1.069, "ZBL": 1.179, "Kr–C": 1.117, "Molière": 1.181}, "formulas'_errors_in_%_of_r²SCAN's_distance": {"ZBL": 10.4, "Kr–C": 4.6, "Molière": 10.6}, "of_the_methods_but_Hartree–Fock": {"spread_in_%_of_r²SCAN's_distance": 0.8, "against_ZBL": "all stop the atoms closer together"}}, {"energy_eV": 300, "distance_Å": {"r²SCAN": 0.853, "LDA": 0.851, "PBE0": 0.853, "ωB97M-V": 0.854, "Hartree–Fock": 0.857, "MP2": 0.852, "CCSD(T)": 0.854, "ZBL": 0.913, "Kr–C": 0.874, "Molière": 0.941}, "formulas'_errors_in_%_of_r²SCAN's_distance": {"ZBL": 7.0, "Kr–C": 2.4, "Molière": 10.3}, "of_the_methods_but_Hartree–Fock": {"spread_in_%_of_r²SCAN's_distance": 0.4, "against_ZBL": "all stop the atoms closer together"}}, {"energy_eV": 1000, "distance_Å": {"r²SCAN": 0.636, "LDA": 0.635, "PBE0": 0.636, "ωB97M-V": 0.637, "Hartree–Fock": 0.637, "MP2": 0.636, "CCSD(T)": 0.636, "ZBL": 0.662, "Kr–C": 0.637, "Molière": 0.694}, "formulas'_errors_in_%_of_r²SCAN's_distance": {"ZBL": 4.0, "Kr–C": 0.1, "Molière": 9.1}, "of_the_methods_but_Hartree–Fock": {"spread_in_%_of_r²SCAN's_distance": 0.2, "against_ZBL": "all stop the atoms closer together"}}, {"energy_eV": 3000, "distance_Å": {"r²SCAN": 0.4544, "LDA": 0.4538, "PBE0": 0.4543, "ωB97M-V": 0.4545, "Hartree–Fock": 0.4548, "MP2": 0.4543, "CCSD(T)": 0.4544, "ZBL": 0.4708, "Kr–C": 0.4555, "Molière": 0.4898}, "formulas'_errors_in_%_of_r²SCAN's_distance": {"ZBL": 3.6, "Kr–C": 0.2, "Molière": 7.8}, "of_the_methods_but_Hartree–Fock": {"spread_in_%_of_r²SCAN's_distance": 0.1, "against_ZBL": "all stop the atoms closer together"}}]}, "momentum_transfer_cross_section": {"about": "The classical scattering integral of 1 − cos θ over the impact area, at that energy in the centre-of-mass frame, by our own quadrature. A calculated curve counts only where it's positive, so the pair's attraction is left out. The nuclear stopping is the energy that the moving atom loses to one at rest, integrated over the impact area, and so is that area times half its loss in a head-on collision. It's for the elements' mean masses, and leaves out electronic stopping.", "values": [{"energy_eV": 100, "area_Å²": {"r²SCAN": 4.1, "LDA": 4.05, "PBE0": 4.11, "ωB97M-V": 4.12, "MP2": 4.06, "CCSD(T)": 4.11, "ZBL": 5.07, "Kr–C": 4.51, "Molière": 4.97}, "formulas'_errors_in_%_of_r²SCAN's_area": {"ZBL": 23.6, "Kr–C": 9.8, "Molière": 21.1}, "nuclear_stopping": {"Ti on Pt": {"energy_in_the_laboratory_eV": 125, "eV_Å²": {"r²SCAN": 162.0, "ZBL": 200.0}}, "Pt on Ti": {"energy_in_the_laboratory_eV": 508, "eV_Å²": {"r²SCAN": 659.0, "ZBL": 814.0}}}}, {"energy_eV": 300, "area_Å²": {"r²SCAN": 2.69, "LDA": 2.67, "PBE0": 2.69, "ωB97M-V": 2.69, "MP2": 2.68, "CCSD(T)": 2.69, "ZBL": 3.11, "Kr–C": 2.84, "Molière": 3.25}, "formulas'_errors_in_%_of_r²SCAN's_area": {"ZBL": 15.8, "Kr–C": 5.7, "Molière": 20.9}, "nuclear_stopping": {"Ti on Pt": {"energy_in_the_laboratory_eV": 374, "eV_Å²": {"r²SCAN": 318.0, "ZBL": 368.0}}, "Pt on Ti": {"energy_in_the_laboratory_eV": 1523, "eV_Å²": {"r²SCAN": 1300.0, "ZBL": 1500.0}}}}, {"energy_eV": 1000, "area_Å²": {"r²SCAN": 1.55, "LDA": 1.54, "PBE0": 1.54, "ωB97M-V": 1.55, "MP2": 1.54, "CCSD(T)": 1.55, "ZBL": 1.7, "Kr–C": 1.57, "Molière": 1.85}, "formulas'_errors_in_%_of_r²SCAN's_area": {"ZBL": 9.7, "Kr–C": 1.5, "Molière": 19.9}, "nuclear_stopping": {"Ti on Pt": {"energy_in_the_laboratory_eV": 1245, "eV_Å²": {"r²SCAN": 609.0, "ZBL": 668.0}}, "Pt on Ti": {"energy_in_the_laboratory_eV": 5076, "eV_Å²": {"r²SCAN": 2480.0, "ZBL": 2720.0}}}}, {"energy_eV": 3000, "area_Å²": {"r²SCAN": 0.834, "LDA": 0.831, "PBE0": 0.833, "ωB97M-V": 0.834, "MP2": 0.833, "CCSD(T)": 0.834, "ZBL": 0.894, "Kr–C": 0.834, "Molière": 0.982}, "formulas'_errors_in_%_of_r²SCAN's_area": {"ZBL": 7.2, "Kr–C": 0.0, "Molière": 17.8}, "nuclear_stopping": {"Ti on Pt": {"energy_in_the_laboratory_eV": 3736, "eV_Å²": {"r²SCAN": 986.0, "ZBL": 1060.0}}, "Pt on Ti": {"energy_in_the_laboratory_eV": 15227, "eV_Å²": {"r²SCAN": 4020.0, "ZBL": 4310.0}}}}]}, "electronic_states": {"about": "In r²SCAN. The screening is the energy as a share of the bare nuclei's repulsion. The spin is the excess of electrons with one spin over those with the other, or 2S. Where S² is well over S(S + 1), the determinant mixes several spin states, and its spin needn't be the true ground state's. Other methods' spins are given where their lowest configuration's differs. A dipole is positive if the second atom's end is. The next configuration's energy is over the lowest's, and is given only where one that was run lies within 1 eV. It has to differ in its numbers of σ, π, δ or φ electrons, or of doubly filled orbitals.", "values": [{"distance_Å": 0.3, "screening": 0.117, "electrons": "35 σ, 42 π, 19 δ, 4 φ", "spin": 4, "S²": 6.01, "highest_filled_level_eV": -4.5, "dipole_D": -0.04, "next_configuration_eV": 0.55, "starts_tried": 16}, {"distance_Å": 0.35, "screening": 0.0911, "electrons": "36 σ, 40 π, 20 δ, 4 φ", "spin": 0, "S²": 0.0, "highest_filled_level_eV": -5.36, "dipole_D": 1.9, "next_configuration_eV": 0.4, "starts_tried": 14}, {"distance_Å": 0.4, "screening": 0.0713, "electrons": "36 σ, 40 π, 20 δ, 4 φ", "spin": 0, "S²": 0.0, "highest_filled_level_eV": -4.71, "dipole_D": -0.72, "starts_tried": 14}, {"distance_Å": 0.45, "screening": 0.0563, "electrons": "36 σ, 40 π, 20 δ, 4 φ", "spin": 0, "S²": 0.0, "highest_filled_level_eV": -1.92, "dipole_D": -3.57, "spin_in_other_methods": {"Hartree–Fock": 4}, "next_configuration_eV": 0.08, "starts_tried": 29}, {"distance_Å": 0.5, "screening": 0.0451, "electrons": "36 σ, 42 π, 18 δ, 4 φ", "spin": 4, "S²": 6.01, "highest_filled_level_eV": -3.24, "dipole_D": -1.53, "next_configuration_eV": 0.57, "starts_tried": 18}, {"distance_Å": 0.6, "screening": 0.03, "electrons": "36 σ, 42 π, 18 δ, 4 φ", "spin": 4, "S²": 6.01, "highest_filled_level_eV": -2.81, "dipole_D": -1.47, "next_configuration_eV": 0.26, "starts_tried": 27}, {"distance_Å": 0.7, "screening": 0.0197, "electrons": "38 σ, 42 π, 16 δ, 4 φ", "spin": 2, "S²": 2.02, "highest_filled_level_eV": -4.02, "dipole_D": -3.09, "next_configuration_eV": 0.9, "starts_tried": 20}, {"distance_Å": 0.8, "screening": 0.0129, "electrons": "38 σ, 42 π, 16 δ, 4 φ", "spin": 2, "S²": 2.02, "highest_filled_level_eV": -3.86, "dipole_D": -2.73, "starts_tried": 16}, {"distance_Å": 0.9, "screening": 0.00856, "electrons": "38 σ, 42 π, 16 δ, 4 φ", "spin": 2, "S²": 2.02, "highest_filled_level_eV": -3.93, "dipole_D": -3.01, "starts_tried": 15}, {"distance_Å": 1.0, "screening": 0.00571, "electrons": "38 σ, 42 π, 16 δ, 4 φ", "spin": 2, "S²": 2.02, "highest_filled_level_eV": -3.99, "dipole_D": -3.48, "starts_tried": 17}, {"distance_Å": 1.1, "screening": 0.00379, "electrons": "38 σ, 42 π, 16 δ, 4 φ", "spin": 2, "S²": 2.02, "highest_filled_level_eV": -3.97, "dipole_D": -3.85, "next_configuration_eV": 0.65, "starts_tried": 19}, {"distance_Å": 1.2, "screening": 0.00247, "electrons": "38 σ, 42 π, 16 δ, 4 φ", "spin": 2, "S²": 2.02, "highest_filled_level_eV": -3.88, "dipole_D": -4.0, "next_configuration_eV": 0.11, "starts_tried": 43}, {"distance_Å": 1.3, "screening": 0.00155, "electrons": "39 σ, 40 π, 17 δ, 4 φ", "spin": 2, "S²": 2.0, "highest_filled_level_eV": -3.17, "dipole_D": 0.47, "next_configuration_eV": 0.01, "starts_tried": 45}, {"distance_Å": 1.4, "screening": 0.000893, "electrons": "39 σ, 40 π, 17 δ, 4 φ", "spin": 2, "S²": 2.0, "highest_filled_level_eV": -3.31, "dipole_D": 0.08, "next_configuration_eV": 0.4, "starts_tried": 42}, {"distance_Å": 1.5, "screening": 0.00044, "electrons": "39 σ, 40 π, 17 δ, 4 φ", "spin": 2, "S²": 2.01, "highest_filled_level_eV": -3.42, "dipole_D": -0.23, "next_configuration_eV": 0.73, "starts_tried": 39}, {"distance_Å": 1.6, "screening": 0.000129, "electrons": "39 σ, 40 π, 17 δ, 4 φ", "spin": 2, "S²": 2.01, "highest_filled_level_eV": -3.54, "dipole_D": -0.51, "starts_tried": 40}, {"distance_Å": 1.8, "screening": -0.000227, "electrons": "39 σ, 40 π, 17 δ, 4 φ", "spin": 2, "S²": 2.01, "highest_filled_level_eV": -3.77, "dipole_D": -1.16, "next_configuration_eV": 0.49, "starts_tried": 43}, {"distance_Å": 2.0, "screening": -0.000379, "electrons": "39 σ, 40 π, 17 δ, 4 φ", "spin": 2, "S²": 2.02, "highest_filled_level_eV": -3.99, "dipole_D": -2.12, "next_configuration_eV": 0.75, "starts_tried": 42}]}, "convergence_with_the_basis": [{"distance_Å": 0.45, "r²SCAN_eV": {"double_zeta": 3127.4, "triple_zeta": 3090.8, "quadruple_zeta": 3087.5}, "triple_over_quadruple_in_%": 0.1}, {"distance_Å": 0.9, "r²SCAN_eV": {"double_zeta": 241.3, "triple_zeta": 235.1, "quadruple_zeta": 233.6}, "triple_over_quadruple_in_%": 0.6}, {"distance_Å": 1.3, "r²SCAN_eV": {"double_zeta": 30.25, "triple_zeta": 29.48, "quadruple_zeta": 29.3}, "triple_over_quadruple_in_%": 0.6}, {"distance_Å": 1.6, "r²SCAN_eV": {"double_zeta": 2.059, "triple_zeta": 1.989, "quadruple_zeta": 1.974}, "triple_over_quadruple_in_%": 0.7}], "against_VASP": {"about": "How close VASP's PAW files can come. These are other runs than those above: r²SCAN without spin and with Fermi smearing of 0.3 eV, for the pair and its atoms, so that both codes treat spin and occupations alike. The values are free energies. VASP had its PBE-made files, a cubic box of 11 Å and the stated cutoff. Its error is against PySCF with all electrons, and includes those of its frozen cores, its overlapping spheres, its cutoff and its box, and that of PySCF's basis. The box's reached 3.5% in tests with Cs, at 3 eV. VASP's error is given as a percentage only where the all-electron repulsion is over 3 eV. A null is a run that didn't converge or finish, as VASP's may not where its spheres overlap far.", "values": [{"distance_Å": 1.0, "all_electrons_eV": 140.6, "VASP_eV": {"Ti and Pt at 400 eV": 52.98, "Ti_pv and Pt_pv at 400 eV": 159.9, "Ti_sv_GW and Pt_sv_GW at 900 eV": 167.2}, "error_in_%": {"Ti and Pt at 400 eV": -62.3, "Ti_pv and Pt_pv at 400 eV": 13.8, "Ti_sv_GW and Pt_sv_GW at 900 eV": 18.9}}, {"distance_Å": 1.1, "all_electrons_eV": 84.36, "VASP_eV": {"Ti and Pt at 400 eV": 33.47, "Ti_pv and Pt_pv at 400 eV": 97.4, "Ti_sv_GW and Pt_sv_GW at 900 eV": 100.1}, "error_in_%": {"Ti and Pt at 400 eV": -60.3, "Ti_pv and Pt_pv at 400 eV": 15.5, "Ti_sv_GW and Pt_sv_GW at 900 eV": 18.6}}, {"distance_Å": 1.2, "all_electrons_eV": 49.76, "VASP_eV": {"Ti and Pt at 400 eV": 20.64, "Ti_pv and Pt_pv at 400 eV": 58.33, "Ti_sv_GW and Pt_sv_GW at 900 eV": 57.96}, "error_in_%": {"Ti and Pt at 400 eV": -58.5, "Ti_pv and Pt_pv at 400 eV": 17.2, "Ti_sv_GW and Pt_sv_GW at 900 eV": 16.5}}, {"distance_Å": 1.3, "all_electrons_eV": 28.23, "VASP_eV": {"Ti and Pt at 400 eV": 12.51, "Ti_pv and Pt_pv at 400 eV": 33.84, "Ti_sv_GW and Pt_sv_GW at 900 eV": 31.9}, "error_in_%": {"Ti and Pt at 400 eV": -55.7, "Ti_pv and Pt_pv at 400 eV": 19.9, "Ti_sv_GW and Pt_sv_GW at 900 eV": 13.0}}, {"distance_Å": 1.4, "all_electrons_eV": 14.82, "VASP_eV": {"Ti and Pt at 400 eV": 7.301, "Ti_pv and Pt_pv at 400 eV": 18.48, "Ti_sv_GW and Pt_sv_GW at 900 eV": 16.19}, "error_in_%": {"Ti and Pt at 400 eV": -50.7, "Ti_pv and Pt_pv at 400 eV": 24.7, "Ti_sv_GW and Pt_sv_GW at 900 eV": 9.2}}, {"distance_Å": 1.5, "all_electrons_eV": 6.485, "VASP_eV": {"Ti and Pt at 400 eV": 3.604, "Ti_pv and Pt_pv at 400 eV": 8.858, "Ti_sv_GW and Pt_sv_GW at 900 eV": 6.92}, "error_in_%": {"Ti and Pt at 400 eV": -44.4, "Ti_pv and Pt_pv at 400 eV": 36.6, "Ti_sv_GW and Pt_sv_GW at 900 eV": 6.7}}, {"distance_Å": 1.6, "all_electrons_eV": 1.336, "VASP_eV": {"Ti and Pt at 400 eV": 0.598, "Ti_pv and Pt_pv at 400 eV": 2.845, "Ti_sv_GW and Pt_sv_GW at 900 eV": 1.474}}, {"distance_Å": 1.8, "all_electrons_eV": -3.667, "VASP_eV": {"Ti and Pt at 400 eV": -3.645, "Ti_pv and Pt_pv at 400 eV": -3.155, "Ti_sv_GW and Pt_sv_GW at 900 eV": -3.639}}, {"distance_Å": 2.0, "all_electrons_eV": -5.204, "VASP_eV": {"Ti and Pt at 400 eV": -5.245, "Ti_pv and Pt_pv at 400 eV": -5.054, "Ti_sv_GW and Pt_sv_GW at 900 eV": -5.19}}, {"distance_Å": 2.2, "all_electrons_eV": -5.262, "VASP_eV": {"Ti and Pt at 400 eV": -5.295, "Ti_pv and Pt_pv at 400 eV": -5.208, "Ti_sv_GW and Pt_sv_GW at 900 eV": -5.247}}]}, "notes_on_the_results": {"doubts": ["At 1.4, 1.5, 1.6, 1.8 Å MP2 is over 1.5 eV and over 10% from CCSD(T), so its second order isn't enough there."]}, "run_times": ["a free atom's levels in PySCF, in r²SCAN and then Hartree–Fock, to choose its frozen core, 2 runs (1 atoms): 5 to 10 s each on 16 vCPUs (AMD EPYC).", "all-electron runs of a free atom in PySCF: a search of its configurations in r²SCAN, and then LDA, PBE0, ωB97M-V, Hartree–Fock, MP2 and CCSD(T), 2 runs (1 atoms): 135 to 346 s each on 16 vCPUs (AMD EPYC).", "all-electron runs of the pair at each distance in PySCF: a search of its configurations in r²SCAN, and then LDA, PBE0, ωB97M-V, Hartree–Fock, MP2 and CCSD(T) (2 atoms): 18,752 s on 32 vCPUs (Intel Xeon).", "a search of the pair's configurations, in all-electron Hartree–Fock in PySCF (2 atoms): 4,919 s on 16 vCPUs (AMD EPYC).", "all-electron runs of a free atom in PySCF, from each high-spin filling of its s and d orbitals: r²SCAN, LDA, PBE0, ωB97M-V, Hartree–Fock, MP2 and CCSD(T), 2 runs (1 atoms): 83 to 615 s each on 16 vCPUs (AMD EPYC, Intel Xeon).", "all-electron r²SCAN single points without spin in PySCF, of the pair and its atoms (2 atoms): 398 s on 16 vCPUs (Intel Xeon)."]}